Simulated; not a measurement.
{"subject": "Diffusion of one Cu adatom on Mo(110) with Cr in a quarter of its top layer", "series": ["Adatoms on Mo(110) with Cr in a quarter of its top layer, in which the adatom changes", "Cu adatoms on Mo(110), with a solute in a quarter of its top layer, in which the solute changes"], "substrate": "The cell has Cr₄Mo₆₀ and one adatom, in 10.84 × 10.84 Å at 109°, and is 22.1 Å high. It was cut from the bcc crystal (a = 3.130 Å in PBEsol), with close-packed rows along x, and its lowest 32 atoms are held. The added element's arrangement is a chosen model, p(2×2), and wasn't compared with others, such as mixed, clustered or misfitted ones. The clean slab was relaxed in each semilocal method, also from one random shake, which found nothing lower by over 0.02 eV. No other reconstruction was tried, whatever the real face does.", "method": {"PBEsol": "Plane-wave PAW in the DFT code, with a cutoff of 420 eV (the middle of a smooth one), 3 × 3 k-points centred on Γ, Gaussian smearing of 0.15 eV extrapolated to zero, and a dipole correction. Spin is collinear, with a free moment. Each site and saddle is converged to 0.03 eV/Å on DFT's own forces, and each saddle's DFT curvature along its path is negative or nearly zero, unless a doubt says otherwise. Forces had an SCF tolerance of 1e-6 eV an atom, which is looser than the default. Each energy had the default, and the program's search for lower electronic states. In a magnetic slab that search keeps the order of the slab's moments.", "r²SCAN+rVV10": "Converged in the same way at its own lattice constant (+0.4%), with a cutoff of 510 eV. Its points began at PBEsol's, and it had no search of its own for other sites or paths.", "RPBE": "Converged in the same way at its own lattice constant (+1.4%), with a cutoff of 420 eV. Its points began at PBEsol's, and it had no search of its own for other sites or paths.", "search": "The learned potential PET-OMat-S v1.0.0, corrected to this case's 18 PBEsol points, proposed the structures. From 13 unlike places it found 3 sites and traced 7 paths between sites, and 6 exchanges with one surface atom, of which DFT followed the lowest if it came within about 0.6 eV of the hops. Every energy here is DFT's, but which sites a saddle joins, and the stability of each point in other directions, rest on that corrected potential. An exchange that DFT didn't follow can still end far below the adatom's lowest site.", "left_out": "The energies have no zero-point or thermal part, and no spin–orbit coupling. The cell is neutral, and the surface has no defects but those named."}, "known_errors": ["No measurement on a strained, capped, alloyed or partly covered metal was compared. Against 87 measured barriers on flat faces, mostly of metals, r²SCAN+rVV10's median error is 26% (0.08 eV), more often too high than too low, which misses our mark of 20%. Between cases that share an adatom or a substrate and differ by over 0.1 eV, it has the right order in 169 of 186 pairs, with a mean error of 47% of the mean difference. The measurements have errors too, and those of different laboratories sometimes differ severalfold. On the 67 that all three have, the median errors are 25% in r²SCAN+rVV10, 26% in PBEsol and 19% in RPBE.", "Against 26 measured adsorption energies of metal atoms, nearly all on metals, r²SCAN+rVV10's median error is 26% (0.53 eV; always guessing the measured median gives 15%), and it binds too strongly in 21. That misses our mark of 10%.", "A harder search from other starts, begun on another potential, was made for 24 random cases of this sort. It changed none of 31 barriers by over 0.03 eV, and 2 more had a value in only one of the searches. Rearranged structures are only met by chance, and it met one over 0.1 eV below the usual search's lowest in 1 of those cases. In one its lowest site was 1.6 eV (20%) higher.", "In 15 random cases on flat metals, two more layers with a finer k-mesh and more vacuum changed barriers by a mean of 0.01 eV (2% of their mean size) and at most 0.03 eV, and adsorption energies by a mean of 0.04 eV (1% or less of their mean size) and at most 0.14 eV. In 1 case the larger cell gave no barrier. In one more the two cells' lowest sites were unlike structures, 2.8 eV apart.", "In 11 random cases on flat metals, a wider cell changed barriers by a mean of 0.01 eV (3% of their mean size) and at most 0.07 eV, and adsorption energies by a mean of 0.04 eV (1% of their mean size) and at most 0.11 eV. In one more the two cells' lowest sites were unlike structures, 1.1 eV apart."], "meanings": "An adsorption energy is from the clean slab and the free atom, and is negative where the atom binds. A barrier for hopping is the highest saddle on the lowest route that was found from the adatom's lowest site to a copy of it, less that site's energy. A structure counts as rearranged, and not as a site, if an atom of the slab has left its place, or if the adatom lies over 2 Å below where it would touch the slab from above (by covalent radii).", "energies_eV": {"barrier for hopping, in the easiest direction": {"PBEsol": 0.47, "r²SCAN+rVV10": 0.317, "RPBE": 0.316}, "adsorption energy": {"PBEsol": -3.869, "r²SCAN+rVV10": -3.776, "RPBE": -3.014}}, "agreement_between_methods": ["The barrier for hopping spans 0.154 eV among these 3 methods, or 42% of their mean size.", "The adsorption energy spans 0.855 eV among these 3 methods, or 24% of their mean size.", "They agree on the sign of each energy that more than one of them gives."], "rates_per_second": {"about": "At 25, 100, 250 and 400 °C, for crossing one copy of that saddle from the site that its barrier counts from, by transition-state theory with no tunnelling or recrossing. Every method takes PBEsol's prefactors, which treat the adatom alone, on a held slab, as a quantum harmonic oscillator. The prefactors haven't been checked against measurements, and an error of 0.1 eV in a barrier changes a rate 49-fold at 25 °C and 5.6-fold at 400 °C.", "hopping, in the easiest direction": {"prefactor": "1.9e12, 1.9e12, 1.9e12, 1.9e12 (from vibrations of 1.8, 3.5 and 5.2 THz at the site, and 3.1 and 5.6 THz across the saddle)", "PBEsol": "2.2e4, 8.5e5, 5.6e7, 5.8e8", "r²SCAN+rVV10": "8.3e6, 1.0e8, 1.7e9, 8.0e9", "RPBE": "8.7e6, 1.0e8, 1.7e9, 8.2e9", "fastest_over_slowest": "4.0e2, 1.2e2, 30, 14"}}, "routes_in_PBEsol": {"barrier for hopping, in the easiest direction": "Routes of this height span the whole plane. On the corrected potential one of them has 2 moves, of 1.9 and 3.6 Å, and advances by (-1.8, 5.1) Å."}, "sites_and_saddles_in_PBEsol": {"lowest site": {"place": "0.2 Å from a long bridge (the lattice's own site)", "nearest_neighbours_A": "1 Cr at 2.36, 1 Mo at 2.53, 2 Mo at 2.79", "height_over_the_clean_slab's_outermost_atom_A": 1.71, "most_displaced_atom_of_the_slab": "Cr, by 0.10 Å", "adatom's_Bader_charge_e": -0.3, "adatom's_Hirshfeld_moment_muB_along_the_top_layer's": 0.0, "change_in_the_work_function_eV": -0.09, "atoms_around_the_adatom_A": "Cu 0.00 0.00 0.00; Cr 0.82 1.16 -1.89; Mo -1.08 -1.52 -1.71; Mo 1.66 -1.48 -1.68; Mo -1.95 1.07 -1.68; Mo -0.14 -0.19 -3.80; Mo 3.46 1.08 -1.71; Mo -0.14 3.62 -1.71"}, "saddle of the hop": {"energy_over_the_lowest_site_eV": 0.47, "place": "a short bridge", "nearest_neighbours_A": "1 Mo at 2.46, 1 Mo at 2.49", "height_over_the_clean_slab's_outermost_atom_A": 2.02, "most_displaced_atom_of_the_slab": "Mo, by 0.06 Å", "adatom's_Bader_charge_e": -0.22, "adatom's_Hirshfeld_moment_muB_along_the_top_layer's": 0.0, "change_in_the_work_function_eV": -0.18, "adatom's_rough_share_of_the_motion_along_the_path": 0.98, "atoms_around_the_adatom_A": "Cu 0.00 0.00 0.00; Mo -0.43 1.31 -2.04; Mo 0.55 -1.34 -2.02; Mo 2.31 1.23 -2.00; Cr -2.19 -1.28 -2.15; Mo -3.10 1.26 -2.00; Cr 3.22 -1.29 -2.16"}, "other site 1": {"energy_over_the_lowest_site_eV": 0.162, "place": "a threefold site", "nearest_neighbours_A": "1 Cr at 2.42, 2 Mo at 2.55", "height_over_the_clean_slab's_outermost_atom_A": 1.77, "most_displaced_atom_of_the_slab": "Cr, by 0.10 Å", "adatom's_Bader_charge_e": -0.28, "adatom's_Hirshfeld_moment_muB_along_the_top_layer's": 0.0, "change_in_the_work_function_eV": -0.12, "atoms_around_the_adatom_A": "Cu 0.00 0.00 0.00; Cr 1.20 -0.85 -1.92; Mo 0.21 1.82 -1.77; Mo -1.65 -0.80 -1.77; Mo -2.49 1.76 -1.75; Mo 2.92 1.77 -1.77; Mo -0.69 -3.34 -1.77; Mo -0.69 0.49 -3.86"}}, "clean_surface": {"work_function_eV": {"PBEsol": 4.64, "r²SCAN+rVV10": 4.68, "RPBE": 4.37}, "top_layer's_d_band_centre_from_the_Fermi_level_eV": {"PBEsol": {"Cr": -0.12, "Mo": -0.21}}, "largest_Hirshfeld_moment_of_an_atom_muB": {"PBEsol": 0.27, "r²SCAN+rVV10": 2.95, "RPBE": 2.01}}, "free_atom": {"moment_muB": {"PBEsol": 1.0, "r²SCAN+rVV10": 1.0, "RPBE": 1.0}}, "run_times": ["r²SCAN+rVV10 relaxation of a bulk metal in the DFT code (1 atoms): 9 s on 8 vCPUs (AMD EPYC).", "r²SCAN+rVV10 relaxation of a clean slab (64 atoms): 435 s on 16 vCPUs (AMD EPYC).", "PBEsol relaxation of a bulk metal in the DFT code (1 atoms): 7 s on 8 vCPUs (AMD EPYC).", "PBEsol relaxation of a clean slab, 2 runs (64 atoms): 181 to 581 s each on 16 vCPUs (AMD EPYC, Intel Xeon).", "search for sites and paths on the learned potential PET-OMat-S v1.0.0 (65 atoms): 261 s on 8 vCPUs (Intel Xeon).", "PBEsol single points that steer the search in the DFT code, 6 runs (65 atoms): 94 to 705 s each on 16 vCPUs (AMD EPYC, Intel Xeon).", "search for sites and paths on the learned potential PET-OMat-S v1.0.0, corrected to the DFT points so far, 4 runs (65 atoms): 169 to 494 s each on 8 vCPUs (AMD EPYC).", "PBEsol points that settle a minimum, and its search for lower states, in the DFT code, 2 runs (65 atoms): 457 to 1,549 s each on 16 vCPUs (AMD EPYC).", "PBEsol points that settle a saddle, and its search for lower states, in the DFT code (65 atoms): 1,155 s on 16 vCPUs (Intel Xeon).", "PBEsol single point of a clean slab, with the search for lower states, in the DFT code (64 atoms): 603 s on 16 vCPUs (AMD EPYC).", "PBEsol states of a free atom in the DFT code (1 atoms): 11 s on 8 vCPUs (AMD EPYC).", "PBEsol single points for the adatom's vibrations in the DFT code, 2 runs (65 atoms): 237 to 516 s each on 16 vCPUs (AMD EPYC, Intel Xeon 6975P-C).", "r²SCAN+rVV10 single point of a clean slab, with the search for lower states, in the DFT code (64 atoms): 565 s on 16 vCPUs (AMD EPYC).", "r²SCAN+rVV10 states of a free atom in the DFT code (1 atoms): 30 s on 8 vCPUs (AMD EPYC).", "r²SCAN+rVV10 points that settle a minimum, and its search for lower states, in the DFT code, 2 runs (65 atoms): 1,163 to 1,237 s each on 16 vCPUs (Intel Xeon, Intel Xeon 6975P-C).", "r²SCAN+rVV10 points that settle a saddle, and its search for lower states, in the DFT code (65 atoms): 912 s on 16 vCPUs (Intel Xeon 6975P-C).", "RPBE relaxation of a bulk metal in the DFT code (1 atoms): 7 s on 8 vCPUs (AMD EPYC).", "RPBE relaxation of a clean slab, 2 runs (64 atoms): 87 to 231 s each on 16 vCPUs (AMD EPYC, Intel Xeon).", "RPBE single point of a clean slab, with the search for lower states, in the DFT code (64 atoms): 408 s on 16 vCPUs (Intel Xeon).", "RPBE states of a free atom in the DFT code (1 atoms): 11 s on 8 vCPUs (AMD EPYC).", "RPBE points that settle a minimum, and its search for lower states, in the DFT code, 2 runs (65 atoms): 438 to 599 s each on 16 vCPUs (Intel Xeon, Intel Xeon 6975P-C).", "RPBE points that settle a saddle, and its search for lower states, in the DFT code (65 atoms): 406 s on 16 vCPUs (Intel Xeon)."]}